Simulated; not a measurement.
{"defect": "a vacancy of O", "passivant": "F", "place": "0.6 Å into the Si from interface 2, Si(001) under Si₄O₅N₂", "stack": "Si₄O₅N₂ on Si(001)", "series": ["the passivants of one O vacancy (at O121, a vacancy of O) in a stack of Si₄O₅N₂ on Si(001), by the passivant"], "model": "The clean cell has 236 atoms and is 11.5 × 11.5 Å in the plane. It repeats 18 Å of Si and 11 Å of amorphous Si₄O₅N₂, with no vacuum. In the plane the Si has r²SCAN's lattice constant (a = 5.444 Å). The film is one small, fully bonded network of about 2.4 g/cm³, which stands in for the glass. The channel's atoms with one, two and three bonds to O or N number 4, 4 and 1 at interface 1, and 4, 5 and 3 at interface 2. The cell is one of 48 networks that were annealed by switching bonds under a model of springs, with six H atoms on chosen sorts of site. The learned potential PET-MAD relaxed the lowest, and r²SCAN chose among eight for a low energy, a clean gap, a small field in the channel and a usual density. The cell was aged until 47 anneals and pushes with PET-MAD proposed nothing that r²SCAN put 0.01 eV lower. r²SCAN then relaxed its atoms and its period. A real interface has many local structures, and this is only one.", "method": "Plane-wave PAW DFT in our DFT code, with waves that fade out about a cutoff of 510 eV and end at 561, the one k-point (¼, ¼, ¼) and 0.01 eV of Gaussian smearing. The meta-GGA r²SCAN and the screened hybrid HSE06 each relaxed all the atoms, at a fixed lattice. The learned potential PET-MAD, which knows no charge, relaxed 46 starts of the bare defect and 44 with the passivant, and proposed their forms. Rough neutral single points, and then the relaxed states' orbitals, suggested which charges could be stable with the Fermi level between about -1.6 and 2.7 eV on HSE06's scale below. No charge past ±4 was tried, nor past ±2 in a cell that differs from the clean one only by an O atom or an added H. r²SCAN relaxed the likeliest forms, and any that were built by rule, with the charge +2, +1 or 0 when bare and +1, 0 or −1 with the passivant. In each charge that the bare defect or the passivated one held, it also relaxed any new form among the lowest two that another learned potential found from those forms and 32 or more distortions. For the bare and the passivated defect that search had two rounds, whose starts and forms are counted together, repeats included. The second had more and other distortions, and handed up to twice as many forms to r²SCAN. HSE06 relaxed the lowest of them, and further starts. Each charge's lowest state was then solved again with a free spin and a search for lower electronic states. A charge counts only if it stays at the defect, and its periodic images are removed by this study's own solution of Komsa and Pasquarello's model for layered dielectrics. The single points are only of the charges that HSE06 holds. So small a cell can't show a shallow level. A layer's band edges are calculated apart, in the same functional on a k-mesh, and lined up by the potential at its inner atoms. They are the bulk material's, and lack a thin layer's confinement, though a monolayer's are those of the lone sheet. A crystal's have r²SCAN's shift from spin–orbit coupling, which nothing else has, and a glass's lie in the tails of its bands. No energy has vibrations or temperature.", "known_errors": "Against 10 measured activation energies of H₂'s reaction with dangling bonds and of the H's loss, with zero-point terms, HSE06 was 0.35 eV off on average (16% of their size). That missed our marks, but beat predicting no change between like cases. The others' mean misses were: HISS 0.36 eV (17%), r²SCAN 0.39 eV (18%). At the Si and Ge of a channel, its barriers counted from H₂ in the gas were on average 0.33 eV too low (21%), and its energies to free an H atom 0.48 eV too high (18%). Some of the measured barriers count from H₂ dissolved in the oxide, which could move that first error by 0.1 eV (6%) either way. Those are all in Si, SiGe, SiC or SiO₂, and no other material's, passivant's or step's energy was checked. r²SCAN's anharmonic X–H stretches were on average 2.6% from 12 measured ones, some of them on free surfaces. That failed our check, as it did no better between like cases than predicting no change. Against 10 measured levels of dangling bonds at Si and SiC under SiO₂, HSE06 was 0.58 eV off on average (28% of the gap). That failed our check, as it did no better between like cases than predicting no change. On Si its +1/0 levels were on average 0.31 eV too low (28%), and its 0/−1 levels 0.13 eV too high (12%). On SiC those of a C adatom over a second-layer C, which may not be the measured centre, were 2.01 eV too high (62%). Against 46 measured levels of main-group defects in bulk crystals, placed in the middle of such stacks' channels, HSE06 gave a value for 43, and was 0.13 eV off on average (7% of the gap). That missed our marks, but beat predicting no change between like cases. Against 24 measured levels of transition metals placed likewise, HSE06 was 0.18 eV off on average (13% of the gap). That passed our check. Against 9 measured levels in insulators, which are less surely assigned, HSE06 gave a value for 7, and was 0.54 eV off on average (8% of the insulator's calculated gap), mostly too low. That missed our marks, but beat predicting no change between like cases. Against 36 measured valence offsets at insulators, HSE06 was 0.73 eV off on average (36% of their size), mostly too low. That missed our marks, but beat predicting no change between like cases. HSE06's isotropic hyperfine couplings were a median of 22% from 9 measured ones. That missed our marks, but beat predicting no change between like cases. A 4×4 k-mesh moved r²SCAN's formation energies of seven defects by up to 0.03 eV (about 1%) in a stack on Si that is 12 Å wide, and a Si vacancy's by 0.18 eV (about 5%) in one of 11 Å. The search for forms had one round unless the method says two, and it can miss a lower one, above all in a glass. After one round, a harder search put some charge over 0.1 eV lower in r²SCAN in 18 of 70 random defects, by 0.55 eV on average (19% of those formation energies) and up to 1.3. After two, a third round did so in 8 of 50 others, by 0.47 eV on average (23% of those formation energies) and up to 1.0. A state with fewer than two unpaired electrons had our DFT code's light search for lower electronic states, and its standard one lowered none of 180 such states. In 139 defects, VASP's r²SCAN levels on the same structures differed by 0.02 eV on average (0.8% of the first layer's HSE06 gap). In 73 cases drawn at random, a wider search from another seed found a passivated form over 0.1 eV lower in r²SCAN for 21, by up to 3.44 eV (74% of its binding energy). In 69 cases, VASP's r²SCAN binding energy on the same structures differed by 0.03 eV on average (0.5%).", "notes": ["The lone interstitial: In HSE06's charge +1 it brings the new bonds Si75–F237 and Si84–F237. In HSE06's charge −1 it brings the new bond Si82–F237.", "Bare: In r²SCAN charge 0 lies 0.84 eV lower, by its relaxation alone, once the defect has moved to a site nearby, which isn't counted here.", "Bare: Other charges were tried only in r²SCAN, which gave none that HSE06 took up. This cell can't show a shallow level."], "conventions": "Edges, levels and orbitals count from each functional's own valence edge of Si, where that layer comes nearest to the bare defect, though a lone interstitial inside that layer counts from the edge at its own place. A built-in field makes that edge vary with depth, which moves any energy that changes the charge. A binding energy is what it takes to remove the passivant, and a reaction energy is negative where passivation gives energy off. An energy at an edge or at mid-gap has the Fermi level there in Si, and each defect in its lowest held charge. Atoms keep their numbers in the clean stack, added ones follow those, and z runs across the layers. Each near atom is at its periodic image nearest the defect, so a bond may cross the cell's edge. An IAO charge is an atom's charge in our DFT code's intrinsic atomic orbitals.", "band_edges_eV": {"HSE06": {"Si": {"valence": 0.0, "conduction": 1.13}, "amorphous Si₄O₅N₂": {"valence": -2.21, "conduction": 3.79}}, "HISS": {"Si": {"valence": 0.0, "conduction": 1.41}, "amorphous Si₄O₅N₂": {"valence": -2.55, "conduction": 4.32}}, "TASK": {"Si": {"valence": 0.0, "conduction": 1.0}, "amorphous Si₄O₅N₂": {"valence": -2.14, "conduction": 4.49}}, "r²SCAN": {"Si": {"valence": 0.0, "conduction": 0.76}, "amorphous Si₄O₅N₂": {"valence": -1.81, "conduction": 3.23}}, "G₀W₀ from HSE06, in the bulk crystal, on HSE06's scale, with no like correction to the defect's levels": {"known_error": "G₀W₀'s edges aren't shown to be better than the hybrids'. It has no vertex terms or vibrations, its gap of Si is 1.41 eV, or 26% over the 1.12 measured at room temperature, and a start from r²SCAN made seven crystals' gaps 6 to 15% narrower.", "Si": {"valence": -0.55, "conduction": 0.86}}}, "binding_energy_eV": {"against a free F atom": {"with both in charge 0": {"HSE06": 4.15, "HISS": 4.31, "r²SCAN": 4.5}, "at the valence edge": {"HSE06": 4.66, "HISS": 4.96, "r²SCAN": 4.73}, "at mid-gap": {"HSE06": 4.15, "HISS": 4.31, "r²SCAN": 4.5}, "at the conduction edge": {"HSE06": 4.35, "HISS": 4.47, "r²SCAN": 4.59}}, "against interstitial F, as found at one place 5.3 Å into the Si": {"at the valence edge, where HSE06 gives that the charge +1": {"HSE06": 1.26, "r²SCAN": 1.37}, "at mid-gap, where HSE06 gives that the charge +1": {"HSE06": 1.32, "r²SCAN": 1.51}, "at the conduction edge, where HSE06 gives that the charge −1": {"HSE06": 1.66, "r²SCAN": 1.79}}}, "reaction_energy_at_mid-gap_eV": {"exchanging atoms with F₂ molecules": {"HSE06": -3.37, "HISS": -3.67, "r²SCAN": -3.64}, "from HF, giving off 1/2 H₂": {"HSE06": -0.47, "HISS": -0.63, "r²SCAN": -0.83}}, "effect on the gap of Si": {"bare, it is neutral across the gap; with the passivant, it has a deep level in the gap": ["HSE06", "HISS", "TASK", "r²SCAN"]}, "lowest_held_charges_as_the_Fermi_level_rises_through_that_gap": {"bare": {"HSE06": ["0"], "HISS": ["0"], "TASK": ["0"], "r²SCAN": ["0"]}, "passivated": {"HSE06": ["+1", "0", "−1"], "HISS": ["+1", "0", "−1"], "TASK": ["+1", "0", "−1"], "r²SCAN": ["+1", "0", "−1"]}}, "charge_transition_levels_eV": {"bare": "No deep level was found.", "passivated": {"+1/0": {"HSE06": 0.51, "HISS": 0.65, "TASK": 0.18, "r²SCAN": 0.24}, "0/−1": {"HSE06": 0.92, "HISS": 1.25, "TASK": 0.68, "r²SCAN": 0.67}}}, "agreement_of_the_functionals": {"spread_of_the_binding_energy_at_mid-gap": "0.35 eV, or 8% of HSE06's binding energy", "all_give_the_reaction_with_the_elements_one_sign": true}, "bare_at_mid-gap_in_HSE06": [{"charge": "0", "net_spin_moment_mu_B": 0, "atoms": [{"atom": "Si3", "bonds_angstrom": {"O120": 1.634, "O232": 1.638, "Si2": 2.368, "Si14": 2.383}, "bond_angles_degrees": [83.2, 101.1, 101.3, 109.1, 120.9, 141.5], "iao_charge": 1.0, "iao_charge_in_the_clean_stack": 1.41}, {"atom": "Si14", "bonds_angstrom": {"Si6": 2.31, "Si23": 2.37, "Si3": 2.383, "Si26": 2.4}, "bond_angles_degrees": [91.4, 102.1, 105.5, 114.7, 117.9, 119.0], "iao_charge": -0.06, "iao_charge_in_the_clean_stack": 0.51}], "distances_across_the_defect_angstrom": {"Si3–Si14": 2.38}, "new_bonds_angstrom": {"Si3–Si14": 2.38}, "largest_move_of_a_host_atom_angstrom": {"within 5 Å": 0.24, "beyond": 0.11}, "included_correction_for_periodic_images_eV": 0.0}], "passivated_in_HSE06": [{"charge": "+1", "net_spin_moment_mu_B": 0, "atoms": [{"atom": "F237", "bonds_angstrom": {"Si3": 1.598}, "iao_charge": -0.53}, {"atom": "Si3", "bonds_angstrom": {"O232": 1.586, "F237": 1.598, "O120": 1.633, "Si2": 2.3}, "bond_angles_degrees": [102.4, 104.7, 105.9, 107.8, 114.5, 120.3], "iao_charge": 1.44, "iao_charge_in_the_clean_stack": 1.41}, {"atom": "Si14", "bonds_angstrom": {"Si23": 2.316, "Si26": 2.331, "Si6": 2.362}, "bond_angles_degrees": [111.5, 115.2, 126.7], "iao_charge": 0.28, "iao_charge_in_the_clean_stack": 0.51}], "distances_across_the_defect_angstrom": {"Si3–Si14": 3.32}, "new_bonds_angstrom": {"Si3–F237": 1.6}, "largest_move_of_a_host_atom_angstrom": {"within 5 Å": 0.38, "beyond": 0.15}, "localised_orbitals": [{"eV": 0.68, "spin": "both", "filling": 0.0, "share_on_the_near_atoms": 0.56, "largest_shares": {"Si14": 0.39}}], "included_correction_for_periodic_images_eV": 0.05}, {"charge": "0", "net_spin_moment_mu_B": 1, "atoms": [{"atom": "F237", "bonds_angstrom": {"Si3": 1.587}, "iao_charge": -0.53}, {"atom": "Si3", "bonds_angstrom": {"F237": 1.587, "O232": 1.591, "O120": 1.633, "Si2": 2.295}, "bond_angles_degrees": [102.4, 103.3, 104.7, 112.2, 112.4, 121.0], "iao_charge": 1.45, "iao_charge_in_the_clean_stack": 1.41}, {"atom": "Si14", "bonds_angstrom": {"Si26": 2.311, "Si23": 2.311, "Si6": 2.333}, "bond_angles_degrees": [109.5, 113.2, 125.7], "iao_charge": -0.06, "iao_charge_in_the_clean_stack": 0.51}], "distances_across_the_defect_angstrom": {"Si3–Si14": 3.28}, "new_bonds_angstrom": {"Si3–F237": 1.59}, "largest_move_of_a_host_atom_angstrom": {"within 5 Å": 0.33, "beyond": 0.15}, "hirshfeld_spins": {"Si14": 0.49}, "hyperfine_couplings_MHz": [{"atom": "Si14", "isotope": "Si-29", "isotropic": -206.8, "principal_values": [-349.4, -136.2, -134.7]}, {"atom": "F237", "isotope": "F-19", "isotropic": 144.0, "principal_values": [112.1, 112.7, 207.2]}, {"atom": "O120", "isotope": "O-17", "isotropic": -59.7, "principal_values": [-67.4, -55.9, -55.8]}, {"atom": "Si34", "isotope": "Si-29", "isotropic": -40.0, "principal_values": [-46.1, -38.0, -35.9]}], "localised_orbitals": [{"eV": 0.35, "spin": "up", "filling": 1.0, "share_on_the_near_atoms": 0.58, "largest_shares": {"Si14": 0.4}}], "included_correction_for_periodic_images_eV": 0.0, "near_atoms_angstrom": {"F237": [-0.29, 0.07, -0.39], "Si3": [-0.48, 1.5, 0.27], "O120": [0.68, 1.83, 1.37], "Si14": [0.72, -0.92, 2.14], "O221": [1.96, 0.5, -1.6], "O232": [-0.16, 2.53, -0.89], "Si6": [0.37, -2.66, 0.62], "N142": [-1.1, -2.53, -0.33], "N130": [0.79, -1.85, -2.28], "Si181": [-0.91, -2.23, -2.06], "Si2": [-2.7, 1.52, 0.86], "Si153": [1.41, -0.37, -2.88], "O228": [-1.84, -1.06, -2.69], "Si156": [1.78, -2.75, -1.15], "Si23": [-1.21, -0.55, 3.35], "Si1": [-2.64, -2.51, 0.45], "H122": [-3.22, 1.74, -0.5], "O217": [0.29, 0.51, -3.67], "O208": [-2.49, 1.57, -2.83], "Si26": [2.65, -0.57, 3.37]}}, {"charge": "−1", "net_spin_moment_mu_B": 0, "atoms": [{"atom": "F237", "bonds_angstrom": {"Si3": 1.669}, "iao_charge": -0.57}, {"atom": "Si3", "bonds_angstrom": {"F237": 1.669, "O232": 1.68, "O120": 1.715, "Si2": 2.362, "Si14": 2.427}, "iao_charge": 1.21, "iao_charge_in_the_clean_stack": 1.41}, {"atom": "Si14", "bonds_angstrom": {"Si6": 2.328, "Si23": 2.345, "Si26": 2.384, "Si3": 2.427}, "bond_angles_degrees": [96.7, 102.5, 104.6, 108.9, 116.1, 123.9], "iao_charge": -0.12, "iao_charge_in_the_clean_stack": 0.51}], "distances_across_the_defect_angstrom": {"Si3–Si14": 2.43}, "new_bonds_angstrom": {"Si3–Si14": 2.43, "Si3–F237": 1.67}, "largest_move_of_a_host_atom_angstrom": {"within 5 Å": 0.34, "beyond": 0.12}, "localised_orbitals": [{"eV": 0.14, "spin": "both", "filling": 1.0, "share_on_the_near_atoms": 0.51, "largest_shares": {"Si14": 0.16, "Si3": 0.09, "Si15": 0.06, "Si2": 0.06}}], "included_correction_for_periodic_images_eV": 0.08}], "higher_forms_with_the_passivant": {"charge +1": {"HSE06": [{"eV_higher": 0.15, "net_spin_moment_mu_B": 0, "new_bonds_angstrom": {"Si2–O233": 1.85, "Si3–Si14": 2.36, "Si3–F237": 1.59}, "broken_bonds_angstrom": {"Si2–Si3": 3.76}}], "r²SCAN": [{"eV_higher": 0.18, "net_spin_moment_mu_B": 0, "new_bonds_angstrom": {"Si2–O233": 1.85, "Si3–Si14": 2.36, "Si3–F237": 1.6}, "broken_bonds_angstrom": {"Si2–Si3": 3.75}}, {"eV_higher": 0.27, "net_spin_moment_mu_B": 0, "new_bonds_angstrom": {"Si2–O233": 1.84, "Si3–Si14": 2.42, "Si3–O221": 1.86, "Si3–F237": 1.66}, "broken_bonds_angstrom": {"Si2–Si3": 4.15}}]}, "charge −1": {"r²SCAN": [{"eV_higher": 0.48, "net_spin_moment_mu_B": 0, "new_bonds_angstrom": {"Si3–F237": 1.59}}]}}, "run_times": ["r²SCAN relaxation in our DFT code, 35 runs (235 to 237 atoms): 60 to 428 s each on 16 vCPUs (AMD EPYC, AMD EPYC 9755, Intel Xeon, Intel Xeon 6975P-C).", "search of the defect's forms with the learned potential PET-MAD, 6 runs (235 to 237 atoms): 262 to 411 s each on 16 vCPUs (AMD EPYC, Intel Xeon).", "r²SCAN single point with a search for lower states in our DFT code, 5 runs (235 to 237 atoms): 93 to 332 s each on 16 vCPUs (AMD EPYC, AMD EPYC 9755, Intel Xeon).", "r²SCAN rough single points on the proposed forms in our DFT code, 16 runs (235 to 237 atoms): 30 to 381 s each on 16 vCPUs (AMD EPYC 9755, Intel Xeon, Intel Xeon 6975P-C).", "relaxations with a learned potential, and not DFT, 14 runs (235 to 237 atoms): 3 to 15 s each on one shared H100.", "HSE06 relaxation in our DFT code, 6 runs (236 to 237 atoms): 197 to 3,247 s each on 16 vCPUs (AMD EPYC, Intel Xeon).", "HSE06 single point with a search for lower states in our DFT code, 2 runs (235 to 236 atoms): 27 to 29 s each on one H200.", "HSE06 relaxation in our DFT code (235 atoms): 21 s on one H200.", "HISS single point with a search for lower states in our DFT code, 2 runs (235 to 236 atoms): 48 to 49 s each on one H200.", "TASK single point with a search for lower states in our DFT code, 2 runs (235 to 236 atoms): 90 to 177 s each on 16 vCPUs (AMD EPYC, Intel Xeon).", "r²SCAN relaxation in our DFT code, 19 runs (236 atoms): 10 to 22 s each on one H100.", "r²SCAN single point with a search for lower states in our DFT code, 3 runs (236 atoms): 11 to 14 s each on one H100.", "HSE06 relaxation in our DFT code, 4 runs (236 atoms): 15 to 20 s each on one H100.", "HSE06 single point with a search for lower states in our DFT code, 3 runs (236 atoms): 29 to 50 s each on one H100.", "HISS single point with a search for lower states in our DFT code, 3 runs (236 atoms): 44 to 52 s each on one H100.", "TASK single point with a search for lower states in our DFT code, 3 runs (236 atoms): 11 to 14 s each on one H100.", "HSE06 single point with a search for lower states in our DFT code, 3 runs (237 atoms): 646 to 1,071 s each on 32 vCPUs (Intel Xeon)."]}